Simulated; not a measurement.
{"formula": "Ti2GaGe", "space_group": "P2_1/m", "property": "optical response and colour of a metal", "method": {"name": "r²SCAN", "program": "dft", "known_error": "In our tests on 21 metals, its reflectance near 633 nm missed the measured one by 4 percentage points in the median, but by 19 to 28 in copper, TiN and AuAl₂, and in an earlier test by 38 in VN."}, "notes": ["The spectrum is that of independent particles, without local fields or spin–orbit coupling. The free electrons' damping isn't calculated, but taken as 0.1 eV. The transitions between bands are smeared by 0.1 eV, and their lifetimes, which would smooth peaks and dips, are left out.", "A reflectance is a flat surface's at normal incidence, and the colour is that of its mirror reflection in daylight. They and ε are means over polarisations. The film is free-standing and has that mean ε, and the sunlight is AM1.5G. The sphere is far smaller than the wavelength, and a value for a range is a mean over photon energy.", "The lowest plasmon is taken as the first energy at which ε₁ rises through zero with an ε₂ under 2, or under 5 if that zero is sharp. The strongest peak of energy loss can lie far higher. Over 8 eV ε₁ often grazes zero, so the plasmon can be many eV wide, and another zero could have counted. Its energy hasn't been tested against measurement."], "structure": {"cell": {"a": 5.119, "b": 3.68, "c": 7.283, "beta": 110}, "sites": [["Ti", "2e", 0.1988, 0.25, 0.429], ["Ti", "2e", 0.7116, 0.25, 0.9334], ["Ga", "2e", 0.6073, 0.25, 0.2965], ["Ge", "2e", 0.1195, 0.25, 0.7956]], "relaxed_in": "r²SCAN", "starting_structure": "a calculated one from the Alexandria database"}, "values": {"unscreened_plasma_energy_of_free_electrons_eV": 3.37, "least_unscreened_plasma_energy_over_polarisations_eV": 2.68, "polarisation_of_plasmon_and_onset": "in the direction in which the crystal conducts best", "lowest_plasmon_eV": 17.29, "interband_onset_eV": null, "reflectance_percent": {"450 nm": 47, "550 nm": 47, "633 nm": 49, "650 nm": 50}, "permittivity_at_633_nm": {"ε1": 3.4, "ε2": 18}, "interband_ε2": {"0.5 eV": 27, "0.75 eV": 32, "1 eV": 32, "1.25 eV": 26, "1.5 eV": 21, "2 eV": 17, "3 eV": 13, "5 eV": 12}, "colour_CIELAB": {"L*": 75, "a*": 0, "b*": 1, "C*": 1}, "sunlight_absorbed_by_an_opaque_piece_percent": 48, "daylight_through_a_10_nm_film_percent": 26, "width_of_hyperbolic_range_eV": 0.0, "absorption_of_a_small_sphere_in_water_um2_per_um3": {"400 to 700 nm": 15, "700 to 1350 nm": 5.6}, "mean_interband_ε2_from_800_to_2500_nm": 28}, "ground_state": {"method": "r²SCAN", "program": "dft", "energy_above_hull_meV_per_atom": 41, "magnetic_order": "none"}, "notes_on_the_results": {"notes": ["The free electrons' plasma energy is 3.37 eV (4.3 along b, 2.9 at 6° from a and 2.7 nearly perpendicular to the ab plane). The plasmon is given for light polarised in the direction in which the crystal conducts best. That polarisation's ε₁ first rises through zero at 1.03 eV, but with an ε₂ of 19 that is too damped to count as a plasmon. The lowest zero that is sharp, or has little loss, is the plasmon at 17.29 eV.", "Up to 8 eV, the mean ε₂ of the transitions between bands has local peaks of 34 at 0.9 eV and 14 at 5.8 eV. For light polarised in the direction in which the crystal conducts best, the ε₂ of the transitions between bands is already over 1 at 0.3 eV, the lowest energy that is looked at, so no onset is given. A clear window, in which it stays under 1 just above the plasmon, is looked for only where the plasmon lies under 5 eV.", "At 633 nm, depending on the polarisation, the reflectance runs from 48 to 51%, a contrast of 3 points.", "Between 0.5 and 5 eV, a small sphere of it in water absorbs with its most prominent peak at 3.56 eV, where its cross-section for each volume is 33 μm² per μm³ and ε is −0.48 + 7.3i for the polarisation that absorbs most. The sphere's plasmon needs ε₁ near −3.5 and a small ε₂.", "From 2.60 eV to 3.59 eV, ε₁ is negative for one polarisation and positive for another, and that is the widest of several such stretches. But to count as hyperbolic it has to be larger in size than ε₂ in both, and no such range is 0.05 eV wide. Within that stretch it comes nearest at 3.40 eV, where ε is −1.8 + 9.8i at 39° from c and 2.3 + 8.7i at 19° from a."]}, "run_times": {"this_property": ["r²SCAN single point with independent-particle optics (8 atoms, 480 k-points, 240-point k-mesh for the optics, 112 bands, k·p interpolation between the k-points): 89 s on 4 vCPUs (AMD EPYC)."]}}